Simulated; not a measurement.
{"formula": "Ba5Ga2", "space_group": "Ibam", "property": "electric field gradients and quadrupole couplings", "method": {"name": "r²SCAN", "program": "dft", "known_error": "These runs use the DFT code's usual PAW data, as the ground state did."}, "notes": ["The gradients are for atoms at rest. Vzz is the tensor's principal value of largest size. A coupling is the size of eQVzz/h, for the isotope's tabulated quadrupole moment Q (Stone, IAEA, INDC(NDS)-0833, 2021). A site's number counts its element's sites in the structure's order.", "The gradients are those of the magnetic state, whose order, uneven filling of the orbitals or slight distortion can give a site a gradient or an asymmetry that the structure's symmetry forbids. Where it makes a site's atoms differ, the largest is given. An NQR line leaves out the hyperfine field of that order, which would split it."], "caution": "Some of these results are doubtful; see the notes after them.", "values": {"sites": {"Ba1": {"Vzz_1e21_V_per_m2": -1.23, "asymmetry": 0.64, "isotope": "137Ba", "quadrupole_coupling_size_MHz": 7.02, "highest_NQR_line_MHz": 3.74}, "Ba2": {"Vzz_1e21_V_per_m2": -3.25, "asymmetry": 0.18, "isotope": "137Ba", "quadrupole_coupling_size_MHz": 18.5, "highest_NQR_line_MHz": 9.32}, "Ba3": {"Vzz_1e21_V_per_m2": -8.15, "asymmetry": 0.95, "isotope": "137Ba", "quadrupole_coupling_size_MHz": 46.5, "highest_NQR_line_MHz": 26.6}, "Ga": {"Vzz_1e21_V_per_m2": 1.13, "asymmetry": 0.37, "Vzz_axis": "towards a neighbouring Ba", "isotope": "69Ga", "quadrupole_coupling_size_MHz": 4.69, "highest_NQR_line_MHz": 2.4}}}, "structure": {"cell": {"a": 8.409, "b": 17.41, "c": 8.027}, "sites": [["Ba", "4a", 0, 0, 0.25], ["Ba", "8g", 0, 0.2299, 0.25], ["Ba", "8j", 0.1392, 0.4178, 0], ["Ga", "8j", 0.2501, 0.1194, 0]], "relaxed_in": "r²SCAN", "starting_structure": "a calculated one from the Alexandria database"}, "ground_state": {"method": "r²SCAN", "program": "dft", "energy_above_hull_meV_per_atom": null, "magnetic_order": "ferrimagnetic", "kind_of_order_is_decided_in_this_method": false}, "notes_on_the_results": {"notes": ["By Löwdin's projections in the DFT code, Ga's p orbital along the axis of Vzz holds 0.77 electrons, and the two across it 0.82 each on average. These counts move charge from anions to cations, so they compare only between sites with like neighbours, and to about 0.03 electron. In our tests an imbalance of under 0.2 electron followed the gradient poorly.", "At Ba1, Ba2 and Ba3, a coarser mesh of k-points may change the gradient by up to a quarter, or by 0.04 × 10²¹ V/m² where it is small.", "Where the asymmetry is near 1, Vzz's sign and axis say little.", "The remaining notes are on the crystal's structure and ground state.", "The magnetic order is undecided, since the lowest states are too close to rank with confidence. DFT often gives a metal weak moments that the real one lacks, so this one's may not be real.", "We don't give the energy above the hull, which is in doubt."]}, "run_times": {"this_property": ["r²SCAN single point with electric field gradients (14 atoms, 320 k-points, spin-polarised): 2.0 min on 16 vCPUs (Intel Xeon).", "r²SCAN single point with electric field gradients on a coarser k-mesh as a check (14 atoms, 147 k-points, spin-polarised): 5.3 min on 4 vCPUs (Intel Xeon).", "r²SCAN single point, 2 runs (14 atoms, 147 k-points, spin-polarised): 72 to 96 s each on 16 vCPUs (AMD EPYC).", "Together these used 99 vCPU-minutes."]}}